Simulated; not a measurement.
{"formula": "CsPuBS4", "space_group": "P-1", "property": "refractive index and optical absorption", "method": {"name": "r²SCAN by independent particles, moved to HSE06's gap, without excitons, local fields, phonons or spin–orbit coupling", "program": "dft", "known_error": "We have no test on magnets, and in our tests on 54 other crystals with direct gaps over 1.2 eV, it missed the refractive index measured below the gap by 3% on average."}, "notes": ["Spin–orbit coupling, which is left out, splits a partly filled f shell, and may change the gap and this spectrum markedly.", "The onsets share the error of HSE06's gap. We have no test on such magnets, and in our tests on four magnetic dioxides of actinides HSE06 missed the measured gap by 0.3 eV on average.", "The remaining notes are on the crystal's structure and ground state.", "A partly filled 5f shell has several states in r²SCAN, and a calculation can end in one that is up to 0.1 eV per atom above the lowest, with another gap and another ranking of the magnetic orders. An order of the 5f electrons can distort a crystal far more here than it really does: in our tests it strained a cubic one by 3.5%.", "r²SCAN puts the filled 5f levels of plutonium too high and the empty ones too low, so the real gap may be much wider than r²SCAN's.", "r²SCAN can choose the wrong magnetic order, or give one to a crystal that really has none."], "caution": "Some of these results are doubtful; see the notes after them.", "structure": {"cell": {"a": 6.087, "b": 6.486, "c": 9.289, "alpha": 86.86, "beta": 72.37, "gamma": 83.95}, "sites": [["Cs", "2i", 0.2183, 0.2498, 0.0611], ["Pu", "2i", 0.3086, 0.7824, 0.4534], ["B", "2i", 0.1334, 0.2476, 0.6611], ["S", "2i", 0.1533, 0.2317, 0.4476], ["S", "2i", 0.1809, 0.7388, 0.2085], ["S", "2i", 0.2938, 0.4781, 0.6897], ["S", "2i", 0.3146, 0.0007, 0.7022]], "relaxed_in": "r²SCAN", "starting_structure": "a calculated one from the Alexandria database"}, "values": {"refractive_index_at_long_wavelengths": 2.55, "electronic_permittivity": 6.48, "refractive_index_at_589_nm": 2.36, "refractive_index_at_589_nm_by_polarisation": {"at 31° from b": 2.02, "at 52° from a": 2.51, "at 21° from c": 2.52}, "birefringence_at_long_wavelengths": 0.386, "birefringence_at_589_nm": 0.499, "abbe_number": null, "onset_of_direct_absorption_at_1_per_μm_eV": 1.36, "onset_above_band_gap_eV": 0.06, "onset_of_direct_absorption_at_10_per_μm_eV": 1.57, "direct_absorption_at_589_nm_per_μm": 11, "efficiency_of_an_ideal_solar_cell_0.5_μm_thick_by_direct_absorption_percent": 31.5}, "ground_state": {"method": "r²SCAN", "program": "dft", "energy_above_hull_meV_per_atom": 31, "magnetic_order": "antiferromagnetic"}, "notes_on_the_results": {"notes": ["Every transition is moved up by 0.78 eV, which makes the least direct gap 1.36 eV, as in HSE06. The band gap in HSE06 is 1.30 eV, and without phonons nothing is absorbed between the two.", "The transition across r²SCAN's least direct gap is weak: its Kane energy 2|p|²/m is 0.08 eV, as a mean over polarisations. No transition at that point up to 3.0 eV higher has a mean Kane energy of 1 eV.", "Some polarisation reaches 1 per μm at 1.36 eV, and at 1.64 eV all of them do, a spread of 0.28 eV. The first polarisation lies at 19° from a and the last nearly perpendicular to the ab plane, 90° apart.", "Up to 8 eV, the mean ε₂, smoothed by 0.1 eV, has a peak of 4.2 at 1.7 eV.", "Light of 589 nm lies above the direct gap, so the index there is the real part of a complex one, which we haven't tested and which can change fast with the wavelength. The mean index doesn't rise from 656 nm to 486, where it is 2.54 and 2.40, so it has no Abbe number.", "Sunlight (AM1.5G) offers 35.7 mA/cm² above the band gap of 1.30 eV, of which a film 500 nm thick on a mirror, with no reflection at its front, absorbs 34.0 by direct transitions. With only the radiative loss of a perfect absorber with that gap, a film's efficiency would be 31.5%. That is as uncertain as the absorption near the edge.", "The shift exceeds the gap that it corrects, so the strength of the absorption near the edge is uncertain. Where that absorption is strong, the index is uncertain too, even at long wavelengths. In a magnet one shift for all transitions is crude, and those within an ion's own shell, which colour many such crystals, are missing. Local fields, which are strong in a molecule or a molecular ion, would lower the index most along its bonds, and can halve the birefringence. With Pu, spin–orbit coupling could lower the edge by anything from almost nothing to about 1.2 eV, and no value from this spectrum is corrected for that. If p, d or f levels of Pu form a band edge, spin–orbit coupling mixes them, which can brighten a weak or forbidden transition, though not one that parity forbids, and can shrink the spread between polarisations. r²SCAN misplaces the f levels of Pu, so the transitions from or to them are unreliable.", "The remaining notes are on the crystal's structure and ground state.", "The crystal's relaxation began in space group P2_1/m with 14 atoms in the primitive cell, and didn't keep that symmetry.", "The ground state's moments on plutonium are the spins alone, without the orbital moments that spin–orbit coupling brings. The real moments on plutonium, and their order, may be quite different, or they may vanish."]}, "run_times": {"this_property": ["HSE06 single point with band energies, 2 runs (28 atoms, 18 k-points, bands at 6 k-points, spin-polarised): 18 to 78 min each on 32 vCPUs (AMD EPYC).", "PBEsol+U single point, 2 runs (28 atoms, 8 k-points, spin-polarised): 17 s to 6.0 min each on 4 vCPUs (AMD EPYC).", "PBEsol+U search for the lowest filling of the orbitals (28 atoms, 8 k-points, spin-polarised, light settings): 8.8 min on 4 vCPUs (AMD EPYC).", "r²SCAN single point with independent-particle optics, 2 runs (28 atoms, 60 k-points, spin-polarised): 94 s (1 k-point for the optics, 90 empty bands) and 42 min (175 empty bands, k·p interpolation between the k-points) on 16 vCPUs (AMD EPYC).", "Together these used 64 vCPU-hours."]}}